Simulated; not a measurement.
{"formula": "K2GaCl4F", "space_group": "P4/mmm", "property": "electric field gradients and quadrupole couplings", "method": {"name": "r²SCAN+rVV10", "program": "dft", "known_error": "In our tests on 74 crystals, 83 quadrupole couplings of various elements lay typically 10% from the measured ones, and within 25% four times in five, though small ones can be far off."}, "notes": ["The gradients are for atoms at rest. Vzz is the tensor's principal value of largest size. A coupling is the size of eQVzz/h, for the isotope's tabulated quadrupole moment Q (Stone, IAEA, INDC(NDS)-0833, 2021).", "The remaining notes are on the crystal's structure and ground state.", "The gap of a halide in r²SCAN+rVV10 is typically 25 to 35% too narrow, by our tests."], "structure": {"cell": {"a": 7.043, "c": 3.965}, "sites": [["K", "2e", 0, 0.5, 0.5], ["Ga", "1a", 0, 0, 0], ["Cl", "4j", 0.2347, 0.2347, 0], ["F", "1b", 0, 0, 0.5]], "relaxed_in": "r²SCAN+rVV10", "starting_structure": "a calculated one, made by putting other elements into a structure from the Materials Project or the Crystallography Open Database and relaxing it with the learned potential PET-OMat"}, "values": {"sites": {"K": {"Vzz_1e21_V_per_m2": 0.178, "asymmetry": 0.37, "isotope": "39K", "quadrupole_coupling_size_MHz": 0.259, "highest_NQR_line_MHz": 0.133}, "Ga": {"Vzz_1e21_V_per_m2": 4.31, "asymmetry": 0.0, "isotope": "69Ga", "quadrupole_coupling_size_MHz": 17.8, "highest_NQR_line_MHz": 8.92}, "Cl": {"Vzz_1e21_V_per_m2": 12.2, "asymmetry": 0.01, "Vzz_axis": "at right angles to c (towards a neighbouring Ga)", "isotope": "35Cl", "quadrupole_coupling_size_MHz": 24.1, "highest_NQR_line_MHz": 12.1}, "F": {"Vzz_1e21_V_per_m2": 15.2, "asymmetry": 0.0}}}, "ground_state": {"method": "r²SCAN+rVV10", "program": "dft", "energy_above_hull_meV_per_atom": 10, "magnetic_order": "none"}, "notes_on_the_results": {"notes": ["Among the atoms of Cl, Vzz lies along 2 different directions.", "By Löwdin's projections, Cl's p orbital along the axis of Vzz holds 1.69 electrons, and the two across it 1.93 each on average. These counts move charge from anions to cations, so they compare only between sites with like neighbours, and to about 0.03 electron. In our tests such counts followed large changes of a gradient, but not always those of about 10%."]}, "run_times": {"this_property": ["r²SCAN+rVV10 single point with electric field gradients (8 atoms, 192 k-points): 18 s on 4 vCPUs (Intel Xeon).", "r²SCAN+rVV10 single point (8 atoms, 192 k-points): 15 s on 4 vCPUs (Intel Xeon).", "Together these used 2.2 vCPU-minutes."]}}